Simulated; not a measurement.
{"series": "Core levels after adsorption of Cr(CO)6 on the metals, nitrides and oxides that meet in selective deposition", "what_changes": "the surface", "about": "These values are gathered from the members' own records, and the series may have further members that aren't given here. A pair of members is compared in the methods that have both. The methods disagree on it if two put it in opposite orders, each by more than any stated margin, and it's otherwise too close to tell if one is within that margin. Signs are counted likewise. A percentage is null where the mean size is within the margin. Agreement between methods doesn't show that they're right.", "quantities": [{"quantity": "Cr 2p3/2 binding energy from the Fermi level, in eV", "methods_and_checks": ["Plane-wave PAW DFT in VASP 6.6.1, as the difference of total energies with and without a core hole, corrected on a surface for the hole's periodic images. Each functional takes the same structure, which r²SCAN+rVV10 in our DFT code relaxed, mostly from a learned potential's proposal. Each element's binding energies are tied to one measured line, so the functionals' agreement on their size shows little, and it's their changes between members that test them. The runs have a frozen core, and on our test molecules r²SCAN's 2p shifts of Al, Si, P and S were on average 6 to 7% larger than all-electron PySCF's, by up to 0.6 eV, and some metals' were off by as large a share or more. A small shift whose initial- and final-state parts nearly cancel can be off by a larger one. A member with unlike atoms of an element gives the sort that its note names. Unless the quantity names an element, that atom can be of another element from one member to the next, as the one that binds comes first. Outside metals each face has its own zero, its vacuum level, so a change of binding energy between faces includes that of their potentials, and spectra wouldn't show it as it stands. Members can differ in their site and coverage, and their own records have the known errors."], "members": [{"member": "bare Ru(0001)", "note": "2p3/2 of Cr in Cr(CO)6, bonded to 6 C, and to 3 Ru of the surface; its sort is unchecked against measurements", "r²SCAN": 574.29, "RPBE": 574.37, "PBEsol": 574.33}, {"member": "Ru(0001), with a quarter layer of O in hcp hollows (2×2)", "note": "2p3/2 of Cr in Cr(CO)6, bonded to 6 C, and to 3 Ru of the surface; its sort is unchecked against measurements", "r²SCAN": 574.45, "RPBE": 574.52, "PBEsol": 574.49}, {"member": "bare Mo(110)", "note": "2p3/2 of Cr in Cr(CO)6, bonded to 6 C; its sort is unchecked against measurements", "r²SCAN": 574.32, "RPBE": 574.4, "PBEsol": 574.36}], "agreement": {"margin": 0.1, "all methods": {"on_each_member's_sign": {"agree": 3, "disagree": 0}, "on_each_pair's_order": {"agree": 2, "disagree": 0, "too_close_to_tell": 1}}, "RPBE against r²SCAN": {"on_each_member's_sign": {"agree": 3, "disagree": 0}, "on_each_pair's_order": {"agree": 2, "disagree": 0, "too_close_to_tell": 1}, "mean_difference": 0.0767, "mean_absolute_difference_as_percent_of_the_mean_size": 0.0, "mean_absolute_difference_in_changes_between_members_as_percent_of_their_mean_size": 6.3}, "PBEsol against r²SCAN": {"on_each_member's_sign": {"agree": 3, "disagree": 0}, "on_each_pair's_order": {"agree": 2, "disagree": 0, "too_close_to_tell": 1}, "mean_difference": 0.04, "mean_absolute_difference_as_percent_of_the_mean_size": 0.0, "mean_absolute_difference_in_changes_between_members_as_percent_of_their_mean_size": 0.0}}}, {"quantity": "shift from free Cr(CO)6's Cr bonded to 6 C, in eV", "methods_and_checks": ["Plane-wave PAW DFT in VASP 6.6.1, as the difference of total energies with and without a core hole, corrected on a surface for the hole's periodic images. Each functional takes the same structure, which r²SCAN+rVV10 in our DFT code relaxed, mostly from a learned potential's proposal. Each element's binding energies are tied to one measured line, so the functionals' agreement on their size shows little, and it's their changes between members that test them. The runs have a frozen core, and on our test molecules r²SCAN's 2p shifts of Al, Si, P and S were on average 6 to 7% larger than all-electron PySCF's, by up to 0.6 eV, and some metals' were off by as large a share or more. A small shift whose initial- and final-state parts nearly cancel can be off by a larger one. A member with unlike atoms of an element gives the sort that its note names. Unless the quantity names an element, that atom can be of another element from one member to the next, as the one that binds comes first. Outside metals each face has its own zero, its vacuum level, so a change of binding energy between faces includes that of their potentials, and spectra wouldn't show it as it stands. Members can differ in their site and coverage, and their own records have the known errors."], "members": [{"member": "bare Ru(0001)", "note": "2p3/2 of Cr in Cr(CO)6, bonded to 6 C, and to 3 Ru of the surface; counted from free Cr(CO)6's Cr bonded to 6 C; its sort is unchecked against measurements", "r²SCAN": -2.32, "RPBE": -2.35, "PBEsol": -2.19}, {"member": "Ru(0001), with a quarter layer of O in hcp hollows (2×2)", "note": "2p3/2 of Cr in Cr(CO)6, bonded to 6 C, and to 3 Ru of the surface; counted from free Cr(CO)6's Cr bonded to 6 C; its sort is unchecked against measurements", "r²SCAN": -2.0, "RPBE": -2.05, "PBEsol": -1.91}, {"member": "bare Mo(110)", "note": "2p3/2 of Cr in Cr(CO)6, bonded to 6 C; counted from free Cr(CO)6's Cr bonded to 6 C; its sort is unchecked against measurements", "r²SCAN": -2.71, "RPBE": -2.75, "PBEsol": -2.59}, {"member": "hydroxylated monoclinic HfO₂(-111), with 2.3 terminal OH and 2.3 bridging OH per nm²", "note": "2p3/2 of Cr in Cr(CO)6, bonded to 6 C; counted from free Cr(CO)6's Cr bonded to 6 C; its sort is unchecked against measurements", "r²SCAN": -1.73, "HSE06": -1.62, "PBEsol": -1.82}], "agreement": {"margin": 0.1, "all methods": {"on_each_member's_sign": {"agree": 4, "disagree": 0}, "on_each_pair's_order": {"agree": 5, "disagree": 0, "too_close_to_tell": 1}}, "PBEsol against r²SCAN": {"on_each_member's_sign": {"agree": 4, "disagree": 0}, "on_each_pair's_order": {"agree": 5, "disagree": 0, "too_close_to_tell": 1}, "mean_difference": 0.0625, "mean_absolute_difference_as_percent_of_the_mean_size": 4.9, "mean_absolute_difference_in_changes_between_members_as_percent_of_their_mean_size": 21.2}, "RPBE against r²SCAN": {"on_each_member's_sign": {"agree": 3, "disagree": 0}, "on_each_pair's_order": {"agree": 3, "disagree": 0}, "mean_difference": -0.04, "mean_absolute_difference_as_percent_of_the_mean_size": 1.7, "mean_absolute_difference_in_changes_between_members_as_percent_of_their_mean_size": 2.8}}}, {"quantity": "O 1s binding energy from the Fermi level, in eV", "methods_and_checks": ["Plane-wave PAW DFT in VASP 6.6.1, as the difference of total energies with and without a core hole, corrected on a surface for the hole's periodic images. Each functional takes the same structure, which r²SCAN+rVV10 in our DFT code relaxed, mostly from a learned potential's proposal. Each element's binding energies are tied to one measured line, so the functionals' agreement on their size shows little, and it's their changes between members that test them. The runs have a frozen core, and on our test molecules r²SCAN's 2p shifts of Al, Si, P and S were on average 6 to 7% larger than all-electron PySCF's, by up to 0.6 eV, and some metals' were off by as large a share or more. A small shift whose initial- and final-state parts nearly cancel can be off by a larger one. A member with unlike atoms of an element gives the sort that its note names. Unless the quantity names an element, that atom can be of another element from one member to the next, as the one that binds comes first. Outside metals each face has its own zero, its vacuum level, so a change of binding energy between faces includes that of their potentials, and spectra wouldn't show it as it stands. Members can differ in their site and coverage, and their own records have the known errors."], "members": [{"member": "bare Ru(0001)", "note": "1s of O in Cr(CO)6, bonded to C, and to Ru of the surface; its sort is unchecked against measurements", "r²SCAN": 530.82, "RPBE": 530.84, "PBEsol": 530.98}, {"member": "Ru(0001), with a quarter layer of O in hcp hollows (2×2)", "note": "1s of O in Cr(CO)6, bonded to C, and to Ru of the surface; its sort is unchecked against measurements", "r²SCAN": 531.09, "RPBE": 531.1, "PBEsol": 531.25}, {"member": "bare Mo(110)", "note": "1s of O in Cr(CO)6, bonded to C, and to 2 Mo of the surface; its sort is unchecked against measurements", "r²SCAN": 531.28, "RPBE": 531.33, "PBEsol": 531.51}], "agreement": {"margin": 0.1, "all methods": {"on_each_member's_sign": {"agree": 3, "disagree": 0}, "on_each_pair's_order": {"agree": 3, "disagree": 0}}, "RPBE against r²SCAN": {"on_each_member's_sign": {"agree": 3, "disagree": 0}, "on_each_pair's_order": {"agree": 3, "disagree": 0}, "mean_difference": 0.0267, "mean_absolute_difference_as_percent_of_the_mean_size": 0.0, "mean_absolute_difference_in_changes_between_members_as_percent_of_their_mean_size": 8.7}, "PBEsol against r²SCAN": {"on_each_member's_sign": {"agree": 3, "disagree": 0}, "on_each_pair's_order": {"agree": 3, "disagree": 0}, "mean_difference": 0.183, "mean_absolute_difference_as_percent_of_the_mean_size": 0.0, "mean_absolute_difference_in_changes_between_members_as_percent_of_their_mean_size": 15.2}}}, {"quantity": "shift from free Cr(CO)6's O bonded to C, in eV", "methods_and_checks": ["Plane-wave PAW DFT in VASP 6.6.1, as the difference of total energies with and without a core hole, corrected on a surface for the hole's periodic images. Each functional takes the same structure, which r²SCAN+rVV10 in our DFT code relaxed, mostly from a learned potential's proposal. Each element's binding energies are tied to one measured line, so the functionals' agreement on their size shows little, and it's their changes between members that test them. The runs have a frozen core, and on our test molecules r²SCAN's 2p shifts of Al, Si, P and S were on average 6 to 7% larger than all-electron PySCF's, by up to 0.6 eV, and some metals' were off by as large a share or more. A small shift whose initial- and final-state parts nearly cancel can be off by a larger one. A member with unlike atoms of an element gives the sort that its note names. Unless the quantity names an element, that atom can be of another element from one member to the next, as the one that binds comes first. Outside metals each face has its own zero, its vacuum level, so a change of binding energy between faces includes that of their potentials, and spectra wouldn't show it as it stands. Members can differ in their site and coverage, and their own records have the known errors."], "members": [{"member": "bare Ru(0001)", "note": "1s of O in Cr(CO)6, bonded to C, and to Ru of the surface; counted from free Cr(CO)6's O bonded to C; its sort is unchecked against measurements", "r²SCAN": -4.05, "RPBE": -3.97, "PBEsol": -3.75}, {"member": "Ru(0001), with a quarter layer of O in hcp hollows (2×2)", "note": "1s of O in Cr(CO)6, bonded to C, and to Ru of the surface; counted from free Cr(CO)6's O bonded to C; its sort is unchecked against measurements", "r²SCAN": -3.61, "RPBE": -3.55, "PBEsol": -3.35}, {"member": "bare Mo(110)", "note": "1s of O in Cr(CO)6, bonded to C, and to 2 Mo of the surface; counted from free Cr(CO)6's O bonded to C; its sort is unchecked against measurements", "r²SCAN": -4.0, "RPBE": -3.9, "PBEsol": -3.65}, {"member": "hydroxylated monoclinic HfO₂(-111), with 2.3 terminal OH and 2.3 bridging OH per nm²", "note": "1s of O in Cr(CO)6, bonded to C, and to 2 Hf of the surface; counted from free Cr(CO)6's O bonded to C; its own record has a doubt; its sort is unchecked against measurements. Its energy was slow to settle, probably as electrons drifted into a level that the hole pulls down, so every functional's value may include some or all of that transfer.", "r²SCAN": -3.13, "HSE06": -3.15, "PBEsol": -3.04}], "agreement": {"margin": 0.1, "all methods": {"on_each_member's_sign": {"agree": 4, "disagree": 0}, "on_each_pair's_order": {"agree": 5, "disagree": 0, "too_close_to_tell": 1}}, "PBEsol against r²SCAN": {"on_each_member's_sign": {"agree": 4, "disagree": 0}, "on_each_pair's_order": {"agree": 5, "disagree": 0, "too_close_to_tell": 1}, "mean_difference": 0.25, "mean_absolute_difference_as_percent_of_the_mean_size": 6.8, "mean_absolute_difference_in_changes_between_members_as_percent_of_their_mean_size": 26.0}, "RPBE against r²SCAN": {"on_each_member's_sign": {"agree": 3, "disagree": 0}, "on_each_pair's_order": {"agree": 2, "disagree": 0, "too_close_to_tell": 1}, "mean_absolute_difference_as_percent_of_the_mean_size": 2.1, "mean_absolute_difference_in_changes_between_members_as_percent_of_their_mean_size": 9.1}}}, {"quantity": "C 1s binding energy from the Fermi level, in eV", "methods_and_checks": ["Plane-wave PAW DFT in VASP 6.6.1, as the difference of total energies with and without a core hole, corrected on a surface for the hole's periodic images. Each functional takes the same structure, which r²SCAN+rVV10 in our DFT code relaxed, mostly from a learned potential's proposal. Each element's binding energies are tied to one measured line, so the functionals' agreement on their size shows little, and it's their changes between members that test them. The runs have a frozen core, and on our test molecules r²SCAN's 2p shifts of Al, Si, P and S were on average 6 to 7% larger than all-electron PySCF's, by up to 0.6 eV, and some metals' were off by as large a share or more. A small shift whose initial- and final-state parts nearly cancel can be off by a larger one. A member with unlike atoms of an element gives the sort that its note names. Unless the quantity names an element, that atom can be of another element from one member to the next, as the one that binds comes first. Outside metals each face has its own zero, its vacuum level, so a change of binding energy between faces includes that of their potentials, and spectra wouldn't show it as it stands. Members can differ in their site and coverage, and their own records have the known errors."], "members": [{"member": "bare Ru(0001)", "note": "1s of C in Cr(CO)6, bonded to O and Cr, and to 3 Ru of the surface; its sort is unchecked against measurements", "r²SCAN": 285.22, "RPBE": 285.24, "PBEsol": 285.45}, {"member": "Ru(0001), with a quarter layer of O in hcp hollows (2×2)", "note": "1s of C in Cr(CO)6, bonded to O and Cr, and to 3 Ru of the surface; its sort is unchecked against measurements", "r²SCAN": 285.37, "RPBE": 285.37, "PBEsol": 285.59}, {"member": "bare Mo(110)", "note": "1s of C in Cr(CO)6, bonded to O and Cr, and to 3 Mo of the surface; its sort is unchecked against measurements", "r²SCAN": 284.55, "RPBE": 284.64, "PBEsol": 284.86}], "agreement": {"margin": 0.1, "all methods": {"on_each_member's_sign": {"agree": 3, "disagree": 0}, "on_each_pair's_order": {"agree": 3, "disagree": 0}}, "RPBE against r²SCAN": {"on_each_member's_sign": {"agree": 3, "disagree": 0}, "on_each_pair's_order": {"agree": 3, "disagree": 0}, "mean_difference": 0.0367, "mean_absolute_difference_as_percent_of_the_mean_size": 0.0, "mean_absolute_difference_in_changes_between_members_as_percent_of_their_mean_size": 11.0}, "PBEsol against r²SCAN": {"on_each_member's_sign": {"agree": 3, "disagree": 0}, "on_each_pair's_order": {"agree": 3, "disagree": 0}, "mean_difference": 0.253, "mean_absolute_difference_as_percent_of_the_mean_size": 0.1, "mean_absolute_difference_in_changes_between_members_as_percent_of_their_mean_size": 11.0}}}, {"quantity": "shift from free Cr(CO)6's C bonded to O and Cr, in eV", "methods_and_checks": ["Plane-wave PAW DFT in VASP 6.6.1, as the difference of total energies with and without a core hole, corrected on a surface for the hole's periodic images. Each functional takes the same structure, which r²SCAN+rVV10 in our DFT code relaxed, mostly from a learned potential's proposal. Each element's binding energies are tied to one measured line, so the functionals' agreement on their size shows little, and it's their changes between members that test them. The runs have a frozen core, and on our test molecules r²SCAN's 2p shifts of Al, Si, P and S were on average 6 to 7% larger than all-electron PySCF's, by up to 0.6 eV, and some metals' were off by as large a share or more. A small shift whose initial- and final-state parts nearly cancel can be off by a larger one. A member with unlike atoms of an element gives the sort that its note names. Unless the quantity names an element, that atom can be of another element from one member to the next, as the one that binds comes first. Outside metals each face has its own zero, its vacuum level, so a change of binding energy between faces includes that of their potentials, and spectra wouldn't show it as it stands. Members can differ in their site and coverage, and their own records have the known errors."], "members": [{"member": "bare Ru(0001)", "note": "1s of C in Cr(CO)6, bonded to O and Cr, and to 3 Ru of the surface; counted from free Cr(CO)6's C bonded to O and Cr; its sort is unchecked against measurements", "r²SCAN": -3.29, "RPBE": -3.11, "PBEsol": -2.93}, {"member": "Ru(0001), with a quarter layer of O in hcp hollows (2×2)", "note": "1s of C in Cr(CO)6, bonded to O and Cr, and to 3 Ru of the surface; counted from free Cr(CO)6's C bonded to O and Cr; its sort is unchecked against measurements", "r²SCAN": -2.98, "RPBE": -2.82, "PBEsol": -2.67}, {"member": "bare Mo(110)", "note": "1s of C in Cr(CO)6, bonded to O and Cr, and to 3 Mo of the surface; counted from free Cr(CO)6's C bonded to O and Cr; its sort is unchecked against measurements", "r²SCAN": -4.37, "RPBE": -4.13, "PBEsol": -3.96}, {"member": "hydroxylated monoclinic HfO₂(-111), with 2.3 terminal OH and 2.3 bridging OH per nm²", "note": "1s of C in Cr(CO)6, bonded to O and Cr, and to O of the surface; counted from free Cr(CO)6's C bonded to O and Cr; its own record has a doubt; its sort is unchecked against measurements. Its energy was slow to settle, probably as electrons drifted into a level that the hole pulls down, so every functional's value may include some or all of that transfer.", "HSE06": -1.3, "PBEsol": -1.19}]}, {"quantity": "shift from the substrate's own line, of a surface atom that the species has changed, in eV", "methods_and_checks": ["Plane-wave PAW DFT in VASP 6.6.1, as the difference of total energies with and without a core hole, corrected on a surface for the hole's periodic images. Each functional takes the same structure, which r²SCAN+rVV10 in our DFT code relaxed, mostly from a learned potential's proposal. Each element's binding energies are tied to one measured line, so the functionals' agreement on their size shows little, and it's their changes between members that test them. The runs have a frozen core, and on our test molecules r²SCAN's 2p shifts of Al, Si, P and S were on average 6 to 7% larger than all-electron PySCF's, by up to 0.6 eV, and some metals' were off by as large a share or more. A small shift whose initial- and final-state parts nearly cancel can be off by a larger one. A member with unlike atoms of an element gives the sort that its note names. Unless the quantity names an element, that atom can be of another element from one member to the next, as the one that binds comes first. Outside metals each face has its own zero, its vacuum level, so a change of binding energy between faces includes that of their potentials, and spectra wouldn't show it as it stands. Members can differ in their site and coverage, and their own records have the known errors."], "members": [{"member": "bare Ru(0001)", "note": "3d5/2 of surface Ru bonded to 9 Ru, and to O and C of the species; its sort is unchecked against measurements", "r²SCAN": -0.04, "RPBE": -0.04, "PBEsol": -0.04}, {"member": "Ru(0001), with a quarter layer of O in hcp hollows (2×2)", "note": "3d5/2 of surface Ru bonded to 9 Ru, and to O and C of the species; its sort is unchecked against measurements", "r²SCAN": -0.16, "RPBE": -0.14, "PBEsol": -0.13}, {"member": "bare Mo(110)", "note": "3d5/2 of surface Mo bonded to 10 Mo, and to O and C of the species; its sort is unchecked against measurements", "r²SCAN": -0.03, "RPBE": -0.05, "PBEsol": -0.05}, {"member": "hydroxylated monoclinic HfO₂(-111), with 2.3 terminal OH and 2.3 bridging OH per nm²", "note": "4f7/2 of surface Hf bonded to 6 O, and to O of the species; its own record has a doubt; its sort is unchecked against measurements. Its energy was slow to settle, probably as electrons drifted into a level that the hole pulls down, so every functional's value may include some or all of that transfer.", "HSE06": 0.1, "PBEsol": 0.09}]}]}